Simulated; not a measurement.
{"material": "amorphous Y₀.₆Be₀.₄O₁.₃ on GaN", "family": "amorphous insulators on GaN and silicon carbide", "design": {"channel": "GaN", "host": "Y", "guest": "Be", "share": 0.4, "nitrogen": 0}, "what": "one cell of amorphous Y₀.₆Be₀.₄O₁.₃", "formula": "Be20Y30O65", "method": "Quenched from the melt with the learned potential PET-MAD, which also gave the vibrations, and relaxed with its cell in r²SCAN (our DFT code). The gap with vibrations is from one snapshot, so its difference from the gap at rest is noisy. A gap is at Γ. It passes over one filled level for every 20 anions, and up to as many empty ones that are spread over fewer than ten atoms. The optical permittivity is from r²SCAN in VASP.", "check_against_measurements": {"summary": "Barriers for holes were compared with 18 photoemission values from three groups, mostly of simple oxides on GaN. A change of insulator within one group's values was 0.63 eV off, against 1.03 eV for predicting no change, but among the metal oxides alone it was hardly better than predicting no change. Barriers for electrons failed the same check (1.6 eV off, no better than no change), and oxynitrides, the interface's own dipole and the other properties are unchecked.", "properties": {"barrier for holes": {"bar": "missed, with an error in a change of 0.63 eV, where 0.5 was allowed and predicting no change gives 1.03", "least_change_taken_as_resolved": "0.65 eV"}}, "failed": {"barrier for electrons": "an error in a change of 1.63 eV, against a bar of 0.50 and 1.60 for predicting no change"}}, "known_limit": "Against 12 measured cases on GaN and SiC, ten of this method's conduction edges were within about 0.8 eV, as often high as low. MgO's was about 3 eV too low, and that of an oxide of Al and Ti 1.5 eV too high. So a change in the barrier for electrons between insulators was no better than predicting none.", "caveats": ["By our own rule, a cell is partly crystallised if its cations' strongest Bragg peak is over half a perfect crystal's. Glassy ones have 0.15 to 0.4 of it, and some lie between.", "The hybrid's gaps of these glasses can miss those of real films by about 2 eV either way. Silica's is 9.9 eV against a measured 8.9 (Afanas'ev and Stesmans, 2000), and MgO's barriers on GaN are 2.3 eV for holes and 0.1 for electrons, against a measured 1.2 and 2.8 (Supardan and colleagues, 2019)."], "quench_ps": 14.4, "partly_crystallised": false, "density_g_cm3": 4.525, "optical_permittivity_zz": 3.559, "gap_ev": {"r2scan": 4.627, "hse06": 5.65, "dielectric_dependent_pbe0": 6.68, "dielectric_dependent_pbe0_with_vibrations": 6.404}, "cations": {"Be": {"anions_around": 3.7, "median_bond_angstrom": 1.617}, "Y": {"anions_around": 6.767, "median_bond_angstrom": 2.306}}, "largest_force_left_ev_angstrom": 0.066, "structure_from_learned_potential": {"lattice_angstrom": [[11.295, 0.0, 0.0], [0.0, 11.295, 0.0], [0.0, 0.0, 11.295]], "sites_fractional": [["O", 0.9575, 0.1351, 0.8192], ["Be", 0.051, 0.0216, 0.4847], ["O", 0.2869, 0.7862, 0.0945], ["O", 0.8802, 0.2574, 0.078], ["Be", 0.0889, 0.1114, 0.8462], ["O", 0.0386, 0.7903, 0.0769], ["Y", 0.3214, 0.7108, 0.2802], ["Y", 0.4843, 0.0033, 0.6568], ["Y", 0.769, 0.1383, 0.9532], ["Y", 0.4056, 0.4163, 0.3866], ["O", 0.5092, 0.089, 0.8373], ["Be", 0.8191, 0.6296, 0.7507], ["O", 0.4291, 0.6796, 0.6427], ["Y", 0.9499, 0.8875, 0.9299], ["O", 0.8604, 0.7094, 0.8604], ["Y", 0.5032, 0.2925, 0.8936], ["Be", 0.7165, 0.4521, 0.8213], ["Y", 0.2946, 0.6413, 0.9592], ["O", 0.3602, 0.5691, 0.1484], ["Y", 0.5941, 0.8861, 0.9355], ["O", 0.7708, 0.9567, 0.8739], ["O", 0.9281, 0.5435, 0.3795], ["Y", 0.1894, 0.2226, 0.2698], ["O", 0.9196, 0.0473, 0.3983], ["O", 0.5179, 0.4613, 0.0132], ["Y", 0.1127, 0.4972, 0.473], ["O", 0.8691, 0.5774, 0.0729], ["O", 0.2692, 0.7533, 0.4845], ["Y", 0.2311, 0.2274, 0.6218], ["O", 0.7758, 0.6855, 0.6376], ["O", 0.3516, 0.8668, 0.7858], ["Y", 0.397, 0.4938, 0.7092], ["O", 0.9862, 0.9069, 0.734], ["O", 0.307, 0.0531, 0.605], ["O", 0.4219, 0.2524, 0.2471], ["O", 0.1142, 0.1831, 0.0725], ["O", 0.1263, 0.9968, 0.9178], ["Be", 0.1627, 0.8378, 0.0958], ["Y", 0.5321, 0.1047, 0.156], ["O", 0.3702, 0.2191, 0.0132], ["Y", 0.617, 0.2936, 0.6328], ["Be", 0.9802, 0.1688, 0.0821], ["Y", 0.1496, 0.8057, 0.6897], ["O", 0.8262, 0.0563, 0.6334], ["Be", 0.9538, 0.054, 0.6902], ["Be", 0.1295, 0.7658, 0.4524], ["Y", 0.5884, 0.7372, 0.54], ["O", 0.9581, 0.0313, 0.0824], ["O", 0.1859, 0.5441, 0.2948], ["O", 0.4487, 0.6183, 0.4093], ["O", 0.4753, 0.6685, 0.8734], ["Be", 0.4836, 0.5198, 0.1308], ["O", 0.6754, 0.0029, 0.0752], ["O", 0.1862, 0.9696, 0.1388], ["Y", 0.7396, 0.4506, 0.4071], ["Be", 0.5603, 0.5538, 0.9026], ["O", 0.2961, 0.5175, 0.5434], ["O", 0.0593, 0.6767, 0.543], ["O", 0.0501, 0.1095, 0.5951], ["O", 0.2564, 0.3662, 0.1472], ["Be", 0.7755, 0.6537, 0.9836], ["Be", 0.3553, 0.6471, 0.5225], ["O", 0.5453, 0.7684, 0.2752], ["Be", 0.1108, 0.0441, 0.0502], ["Y", 0.0078, 0.6329, 0.208], ["O", 0.7764, 0.3439, 0.259], ["O", 0.1423, 0.0678, 0.3745], ["O", 0.4815, 0.8953, 0.482], ["O", 0.6259, 0.2433, 0.0437], ["Y", 0.7882, 0.8773, 0.6992], ["O", 0.5767, 0.4603, 0.7775], ["Y", 0.9997, 0.57, 0.9175], ["O", 0.6895, 0.637, 0.4035], ["Y", 0.2856, 0.9499, 0.4467], ["Be", 0.3331, 0.9183, 0.1404], ["O", 0.8001, 0.3153, 0.544], ["Y", 0.3272, 0.0383, 0.8974], ["Y", 0.0166, 0.9378, 0.2619], ["O", 0.4144, 0.2973, 0.6915], ["O", 0.0334, 0.3913, 0.8714], ["Y", 0.956, 0.2316, 0.4672], ["O", 0.1255, 0.7765, 0.3084], ["Be", 0.8924, 0.2972, 0.211], ["Be", 0.3687, 0.2923, 0.1296], ["O", 0.5904, 0.1256, 0.5608], ["Be", 0.57, 0.6345, 0.3209], ["O", 0.7389, 0.863, 0.5032], ["Be", 0.5061, 0.8972, 0.3384], ["O", 0.1414, 0.6865, 0.8381], ["O", 0.0549, 0.3519, 0.5921], ["O", 0.3749, 0.9214, 0.2752], ["O", 0.0946, 0.8934, 0.5061], ["Y", 0.1909, 0.3349, 0.9586], ["O", 0.0054, 0.2834, 0.2862], ["O", 0.6088, 0.9945, 0.3036], ["Y", 0.7079, 0.8461, 0.2036], ["O", 0.137, 0.5448, 0.0621], ["O", 0.8809, 0.7954, 0.2814], ["O", 0.6986, 0.758, 0.0357], ["O", 0.5643, 0.4029, 0.4873], ["Y", 0.9211, 0.3222, 0.738], ["O", 0.4274, 0.97, 0.0498], ["O", 0.699, 0.5467, 0.9304], ["Be", 0.2294, 0.5014, 0.1666], ["O", 0.5782, 0.5169, 0.2319], ["O", 0.7271, 0.2986, 0.8224], ["Be", 0.4515, 0.761, 0.7599], ["O", 0.5836, 0.841, 0.7303], ["O", 0.2435, 0.309, 0.434], ["O", 0.1992, 0.187, 0.8177], ["Y", 0.7055, 0.4226, 0.0937], ["O", 0.311, 0.4602, 0.8733], ["Y", 0.8716, 0.7125, 0.4634], ["Y", 0.7292, 0.0423, 0.4598], ["O", 0.8395, 0.4968, 0.763]]}, "structure_after_r2scan": {"lattice_angstrom": [[11.178, 0.043, -0.186], [0.043, 11.235, -0.125], [-0.186, -0.125, 11.363]], "sites_fractional": [["O", 0.9566, 0.1345, 0.8231], ["Be", 0.0439, 0.0223, 0.4951], ["O", 0.2867, 0.7948, 0.0992], ["O", 0.881, 0.2721, 0.0666], ["Be", 0.0897, 0.1132, 0.8527], ["O", 0.0388, 0.7984, 0.0857], ["Y", 0.3243, 0.7156, 0.2823], ["Y", 0.4853, 0.0044, 0.6613], ["Y", 0.7792, 0.1383, 0.9512], ["Y", 0.3946, 0.4161, 0.3816], ["O", 0.5117, 0.0849, 0.8434], ["Be", 0.8144, 0.6224, 0.7471], ["O", 0.4304, 0.6779, 0.642], ["Y", 0.9558, 0.8847, 0.9307], ["O", 0.856, 0.7057, 0.8581], ["Y", 0.5076, 0.2902, 0.8917], ["Be", 0.7181, 0.4451, 0.8194], ["Y", 0.2948, 0.6471, 0.9608], ["O", 0.3624, 0.5729, 0.1456], ["Y", 0.5976, 0.8881, 0.937], ["O", 0.7749, 0.9512, 0.8798], ["O", 0.9294, 0.5361, 0.3734], ["Y", 0.204, 0.2001, 0.2593], ["O", 0.9155, 0.0437, 0.4089], ["O", 0.5214, 0.4645, 0.0107], ["Y", 0.1123, 0.5001, 0.4689], ["O", 0.8742, 0.5802, 0.0706], ["O", 0.2712, 0.7524, 0.4843], ["Y", 0.2279, 0.2283, 0.6242], ["O", 0.7743, 0.6789, 0.6334], ["O", 0.3494, 0.8645, 0.788], ["Y", 0.3943, 0.496, 0.7111], ["O", 0.9853, 0.9074, 0.7355], ["O", 0.3044, 0.0528, 0.6109], ["O", 0.4177, 0.2412, 0.2481], ["O", 0.1212, 0.1879, 0.0603], ["O", 0.1291, 0.9953, 0.9209], ["Be", 0.1629, 0.848, 0.1079], ["Y", 0.5436, 0.1082, 0.1571], ["O", 0.3741, 0.2256, 0.0114], ["Y", 0.6149, 0.2959, 0.6287], ["Be", 0.9896, 0.1857, 0.1023], ["Y", 0.1532, 0.8122, 0.6951], ["O", 0.813, 0.0524, 0.6491], ["Be", 0.9463, 0.0529, 0.6969], ["Be", 0.1302, 0.7705, 0.4551], ["Y", 0.5869, 0.7354, 0.5381], ["O", 0.9603, 0.0416, 0.0811], ["O", 0.1887, 0.5526, 0.2914], ["O", 0.4491, 0.6155, 0.4086], ["O", 0.4751, 0.6663, 0.8719], ["Be", 0.4866, 0.5215, 0.1284], ["O", 0.6834, 0.0004, 0.0805], ["O", 0.1854, 0.9835, 0.1487], ["Y", 0.7342, 0.4448, 0.4044], ["Be", 0.5624, 0.5517, 0.9013], ["O", 0.2986, 0.5142, 0.539], ["O", 0.0597, 0.6796, 0.5383], ["O", 0.0358, 0.1175, 0.6014], ["O", 0.2596, 0.3676, 0.1553], ["Be", 0.7767, 0.6527, 0.982], ["Be", 0.3557, 0.6445, 0.5217], ["O", 0.5401, 0.767, 0.2785], ["Be", 0.1069, 0.0492, 0.0502], ["Y", 0.0095, 0.6394, 0.2077], ["O", 0.7761, 0.3344, 0.2598], ["O", 0.1366, 0.0744, 0.3879], ["O", 0.4826, 0.8974, 0.4846], ["O", 0.632, 0.2438, 0.0421], ["Y", 0.7868, 0.8705, 0.7037], ["O", 0.5748, 0.4575, 0.777], ["Y", 0.9994, 0.5673, 0.9132], ["O", 0.69, 0.6347, 0.4025], ["Y", 0.2825, 0.95, 0.4507], ["Be", 0.3371, 0.9251, 0.1459], ["O", 0.8016, 0.2985, 0.5305], ["Y", 0.3275, 0.0407, 0.9009], ["Y", 0.0089, 0.9471, 0.2626], ["O", 0.4119, 0.2971, 0.6902], ["O", 0.0371, 0.3909, 0.8585], ["Y", 0.969, 0.2333, 0.447], ["O", 0.1279, 0.791, 0.3118], ["Be", 0.8831, 0.2874, 0.2012], ["Be", 0.3703, 0.2917, 0.131], ["O", 0.5803, 0.1271, 0.5619], ["Be", 0.5694, 0.6316, 0.3202], ["O", 0.7394, 0.8613, 0.5061], ["Be", 0.5057, 0.9034, 0.3427], ["O", 0.1346, 0.6949, 0.8433], ["O", 0.0554, 0.3557, 0.5844], ["O", 0.3743, 0.93, 0.2811], ["O", 0.0973, 0.8971, 0.5167], ["Y", 0.1932, 0.3405, 0.9588], ["O", 0.9996, 0.2323, 0.2503], ["O", 0.6107, 0.9946, 0.3069], ["Y", 0.7037, 0.8426, 0.2066], ["O", 0.1392, 0.5444, 0.0577], ["O", 0.8809, 0.795, 0.2826], ["O", 0.6958, 0.7535, 0.0367], ["O", 0.5609, 0.3992, 0.4806], ["Y", 0.9219, 0.3118, 0.7252], ["O", 0.4293, 0.9744, 0.0563], ["O", 0.7039, 0.5415, 0.9276], ["Be", 0.2317, 0.5047, 0.1649], ["O", 0.5821, 0.5143, 0.2308], ["O", 0.7265, 0.2942, 0.8183], ["Be", 0.4533, 0.7595, 0.7598], ["O", 0.5823, 0.8387, 0.7333], ["O", 0.2277, 0.3095, 0.4205], ["O", 0.1998, 0.1856, 0.817], ["Y", 0.7124, 0.4241, 0.0903], ["O", 0.3063, 0.4667, 0.8705], ["Y", 0.8696, 0.7111, 0.4619], ["Y", 0.7277, 0.0459, 0.4705], ["O", 0.8341, 0.4884, 0.754]]}, "run_times": ["r²SCAN and HSE06 on the channel's crystal in our DFT code (4 atoms): 11 s on 16 vCPUs (Intel Xeon).", "melt, quench and vibrations of the glass with PET-MAD, 6 runs (115 atoms): 3,031 to 3,134 s each on 4 vCPUs (AMD EPYC).", "r²SCAN relaxation of the glass in our DFT code, 6 runs (115 atoms): 94 to 575 s each on 16 vCPUs (AMD EPYC, Intel Xeon).", "levels of the glass in our DFT code, once with HSE06 and twice with dielectric-dependent PBE0, 6 runs (115 atoms): 187 to 398 s each on 16 vCPUs (AMD EPYC, Intel Xeon).", "melt and quench of the insulator on the channel with PET-MAD, 10 runs (292 atoms): 877 to 1,833 s each on 16 vCPUs (AMD EPYC, Intel Xeon).", "r²SCAN relaxation of the stack in our DFT code, 10 runs (382 atoms): 341 to 875 s each on 16 vCPUs (AMD EPYC, Intel Xeon)."]}